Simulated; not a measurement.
{"material": "amorphous SiO₂/largely crystalline HfO₂ with an oxide layer of 75% In and 25% Ti", "family": "dipole layers between amorphous silica and largely crystalline hafnia", "design": {"dopant": "In", "codopant": "Ti", "share": 25}, "added_cations_1e14_per_cm2": {"In": 5.44, "Ti": 1.81}, "method": "Learned potentials made this structure. NEP89 quenched the two films, and PET-MAD relaxed them, and then, with every mass set to 25 u, melted the middle of the stack at 5000 K, held it at 3200 K for 4.5 ps, cooled it to 1400 K in 9 ps and then to 100 K, and relaxed it. r²SCAN at 500 eV (PAW, Γ point, dipole correction) then relaxed it for up to 12 steps, towards 0.12 eV/Å. Atoms tagged 0 stayed where the potentials put them, and those tagged 2 moved as one body. The undoped stacks' and crystalline oxides' values were calculated beforehand in the DFT code, with the same PAW files. A threshold shift is the vacuum step of a blank, which is the same stack with a layer of HfO₂, less this stack's.", "check_against_measurements": "This method missed its check: for six elements, differences between mean shifts were 0.32 V off, where 0.25 was allowed and predicting no change gives 0.44. That supports a large change's direction, and not its size. The other quantities are unchecked. No measured shift was compared for In. Measured with Ti alone, in other stacks: about +0.25 V for 1 nm of its oxide (Maeng et al., Applied Physics Letters 96, 082905, 2010).", "limits": "There is no silicon channel, gate metal or fixed charge, and the layer was put at the interface by hand. The potentials have no explicit long-range electrostatics. PET-MAD's energies favour large dipoles more than r²SCAN's do, so it probably exaggerates differences between layers. The slab's free faces can set its gap. The melt's height is fixed by an assumed volume for each oxide, which the added thickness mostly repeats.", "note": "This is one small glass. Its step scatters from glass to glass by 0.6 to 1.2 V, depending on the layer, so only the mean of many is a prediction. A state's shares are as the DFT code divides it among the atoms, and another division would give other shares.", "zero_of_the_shifts": "The blank only adds HfO₂ to HfO₂, which should shift nothing, yet its vacuum step lies 0.26 ± 0.05 V from that of the stack with no layer, for an unknown cause. So the zero of these shifts is unsure by about that much, and those from the blank were mostly more negative than the measured ones. This layer's mean shift is negative from the blank and positive from the stack with no layer, so the calculation doesn't show which way it moves a threshold.", "threshold_shift_of_all_cells_V": {"mean": -0.043, "standard_error": 0.065, "cells": 127, "mean_from_the_stack_with_no_layer": 0.22}, "r2SCAN": {"vacuum_step_hafnia_less_silica_eV": -0.179, "slab_gap_eV": 3.011, "highest_filled_state_shares": {"O": 0.95, "Si": 0.0, "Hf": 0.04, "Ti": 0.0, "In": 0.0}, "lowest_empty_state_shares": {"O": 0.44, "Si": 0.02, "Hf": 0.04, "Ti": 0.21, "In": 0.3}, "threshold_shift_V": -1.21, "largest_force_left_eV_per_angstrom": 0.114, "dopants": {"In": {"effective_coordination_number": 5.0, "oxygen_bond_angstrom": 2.146, "share_of_its_oxygens_on_Si": 0.5, "share_of_its_oxygens_on_Hf": 0.42}, "Ti": {"effective_coordination_number": 4.34, "oxygen_bond_angstrom": 1.843, "share_of_its_oxygens_on_Si": 0.56, "share_of_its_oxygens_on_Hf": 0.33}}, "Si_O_Si_bridges": 37, "oxygens_on_one_Si": 21, "O_O_bonds": 0}, "structure_from_the_learned_potentials": {"cell_angstrom": [10.5, 10.5, 29.0], "elements": "O O O Si O O Si Si O O O O O O Si O O Si Si O O O Si O O Si Si Si Si O O O Si Si O O O O O O O O O Si O Si O O O O O O Si Si Si O Si O Si O Si O O Si O Si Si O O O O O O O Hf O O O Hf O O O Hf O O O O Hf Hf Hf O Hf Hf Hf O Hf Hf O Hf O Hf Hf O O O Hf Hf O O O O O Hf O O O Hf O O O Hf Hf O Hf O Hf Hf O O O O O O O O O Hf O O O O O O O Ti O O In O O In O O O In O O O In O Ti O O In In", "tags": "001010111011001110000110000011110101011110001100110011000111111100001100212122211211121222112121112111212212211112122212222121111112221122221212111111111111111111111", "positions_angstrom": [[1.993, 1.491, 8.987], [4.124, 2.274, 7.59], [8.128, 0.913, 10.494], [9.264, 4.665, 6.066], [6.4, 0.429, 12.622], [5.684, 2.677, 5.559], [2.478, 10.041, 13.511], [4.654, 9.679, 9.639], [6.634, 4.473, 9.442], [8.797, 4.752, 7.621], [4.863, 0.581, 10.44], [0.645, 5.601, 9.469], [2.145, 7.383, 8.051], [10.11, 0.345, 8.743], [6.476, 4.669, 11.08], [6.483, 3.697, 16.206], [3.356, 3.391, 9.973], [0.971, 0.713, 7.98], [4.201, 2.12, 5.985], [4.209, 0.537, 5.623], [8.827, 8.846, 6.076], [2.68, 4.165, 12.626], [8.591, 0.341, 9.16], [0.707, 1.694, 6.697], [6.186, 9.282, 6.055], [2.077, 8.446, 6.818], [9.853, 7.606, 6.386], [4.667, 9.713, 6.443], [3.752, 3.634, 11.522], [1.811, 9.024, 12.467], [7.25, 3.554, 11.895], [4.886, 4.811, 11.464], [0.854, 7.152, 9.015], [10.384, 0.927, 14.127], [7.365, 2.613, 7.69], [3.253, 9.074, 10.162], [4.688, 10.034, 8.032], [10.375, 0.783, 15.707], [10.091, 5.057, 13.733], [0.843, 8.197, 10.227], [3.704, 7.95, 16.988], [10.065, 7.369, 8.012], [2.804, 2.816, 5.412], [7.881, 3.848, 8.608], [1.437, 0.78, 13.614], [6.085, 5.069, 15.256], [1.689, 9.894, 7.422], [1.978, 3.761, 7.689], [9.401, 5.877, 11.365], [6.922, 6.189, 11.524], [3.549, 8.567, 6.142], [7.71, 10.076, 8.079], [2.46, 8.068, 15.904], [10.134, 4.768, 10.45], [2.926, 2.761, 8.558], [8.186, 3.61, 5.393], [1.425, 3.113, 6.303], [3.885, 0.018, 12.919], [6.686, 2.007, 16.082], [9.085, 3.674, 9.72], [4.931, 0.85, 12.041], [7.543, 1.563, 14.791], [4.538, 2.394, 12.19], [2.223, 8.238, 11.117], [9.304, 6.249, 5.65], [7.235, 2.443, 6.068], [7.643, 9.903, 6.468], [7.726, 0.898, 5.777], [2.491, 6.696, 14.975], [0.471, 3.772, 11.401], [0.268, 4.088, 5.733], [0.856, 7.983, 5.834], [8.334, 4.879, 23.554], [9.238, 0.003, 13.414], [1.79, 3.126, 23.178], [4.869, 10.025, 18.139], [8.332, 1.38, 23.55], [0.318, 10.128, 21.793], [9.705, 8.377, 22.08], [3.547, 1.34, 19.772], [7.212, 8.69, 18.879], [0.316, 3.129, 21.791], [0.504, 6.572, 19.017], [9.093, 1.479, 19.814], [4.933, 2.91, 18.419], [3.041, 10.134, 21.595], [2.296, 0.251, 17.752], [1.79, 10.127, 23.181], [1.791, 6.626, 23.174], [7.041, 6.627, 23.182], [7.256, 1.42, 17.517], [9.3, 3.379, 19.093], [4.456, 8.379, 22.077], [2.868, 3.436, 19.37], [3.085, 8.379, 23.547], [7.951, 6.803, 19.514], [5.731, 8.257, 17.442], [9.62, 7.944, 19.96], [7.037, 3.126, 23.179], [0.955, 8.299, 16.502], [4.11, 1.326, 17.519], [9.476, 8.346, 16.547], [0.642, 1.378, 23.607], [6.12, 6.138, 16.486], [3.085, 4.876, 23.545], [9.704, 1.377, 22.079], [8.029, 0.095, 18.838], [5.893, 8.381, 23.607], [5.566, 3.126, 21.789], [5.793, 6.703, 18.855], [9.769, 5.161, 19.945], [1.947, 5.28, 19.68], [3.045, 9.844, 19.424], [3.043, 6.629, 21.591], [9.125, 6.815, 17.769], [5.569, 6.629, 21.792], [4.452, 1.376, 22.079], [0.644, 4.88, 23.604], [9.533, 3.442, 17.126], [8.292, 10.128, 21.596], [7.04, 10.127, 23.179], [9.702, 4.878, 22.08], [8.335, 8.377, 23.552], [3.565, 6.597, 19.431], [0.644, 8.375, 23.605], [5.75, 4.707, 18.144], [8.558, 6.345, 13.13], [9.966, 2.375, 13.446], [9.271, 7.108, 14.956], [2.679, 2.841, 17.255], [4.468, 4.804, 20.037], [8.291, 6.627, 21.596], [0.319, 6.627, 21.785], [5.892, 4.877, 23.604], [9.431, 9.958, 17.762], [0.837, 2.821, 19.082], [4.456, 4.877, 22.075], [5.89, 1.377, 23.605], [3.038, 3.123, 21.592], [3.083, 1.379, 23.555], [1.95, 7.982, 19.263], [8.288, 3.131, 21.595], [3.761, 5.285, 17.79], [5.571, 10.128, 21.786], [0.766, 3.764, 13.211], [4.558, 4.907, 14.713], [5.848, 8.697, 10.16], [3.57, 6.144, 13.2], [4.332, 8.405, 20.022], [7.202, 8.927, 16.101], [2.716, 4.805, 16.11], [7.203, 5.295, 14.148], [0.976, 5.672, 17.233], [7.652, 8.241, 12.924], [0.819, 1.791, 17.194], [2.681, 6.762, 11.467], [7.543, 4.713, 19.019], [2.77, 9.351, 14.938], [8.087, 1.814, 12.485], [5.186, 1.416, 15.872], [6.214, 7.88, 11.788], [4.924, 7.723, 12.91], [1.302, 3.751, 15.046], [7.378, 9.92, 14.276], [10.064, 5.069, 15.869]]}, "structure_after_r2SCAN": {"cell_angstrom": [10.5, 10.5, 29.0], "elements": "O O O Si O O Si Si O O O O O O Si O O Si Si O O O Si O O Si Si Si Si O O O Si Si O O O O O O O O O Si O Si O O O O O O Si Si Si O Si O Si O Si O O Si O Si Si O O O O O O O Hf O O O Hf O O O Hf O O O O Hf Hf Hf O Hf Hf Hf O Hf Hf O Hf O Hf Hf O O O Hf Hf O O O O O Hf O O O Hf O O O Hf Hf O Hf O Hf Hf O O O O O O O O O Hf O O O O O O O Ti O O In O O In O O O In O O O In O Ti O O In In", "tags": "001010111011001110000110000011110101011110001100110011000111111100001100212122211211121222112121112111212212211112122212222121111112221122221212111111111111111111111", "positions_angstrom": [[1.993, 1.491, 8.987], [4.124, 2.274, 7.59], [8.083, 1.043, 10.401], [9.264, 4.665, 6.066], [6.477, 0.606, 12.605], [5.684, 2.677, 5.559], [2.619, 9.959, 13.413], [4.634, 9.783, 9.632], [6.637, 4.468, 9.418], [8.797, 4.752, 7.621], [4.96, 0.669, 10.406], [0.69, 5.578, 9.389], [2.145, 7.383, 8.051], [10.11, 0.345, 8.743], [6.537, 4.699, 11.051], [6.769, 3.74, 15.913], [3.4, 3.414, 9.937], [0.971, 0.713, 7.98], [4.201, 2.12, 5.985], [4.209, 0.537, 5.623], [8.827, 8.846, 6.076], [2.7, 4.357, 12.497], [8.585, 0.375, 9.134], [0.707, 1.694, 6.697], [6.186, 9.282, 6.055], [2.077, 8.446, 6.818], [9.853, 7.606, 6.386], [4.667, 9.713, 6.443], [3.775, 3.674, 11.484], [1.982, 8.794, 12.502], [7.287, 3.614, 11.911], [4.953, 4.808, 11.426], [0.854, 7.152, 9.015], [10.563, 0.919, 13.811], [7.365, 2.613, 7.69], [3.161, 9.329, 10.111], [4.688, 10.034, 8.032], [10.588, 0.521, 15.365], [10.232, 5.306, 13.813], [0.882, 8.152, 10.259], [3.85, 7.848, 16.904], [10.065, 7.369, 8.012], [2.804, 2.816, 5.412], [7.881, 3.848, 8.608], [1.602, 0.718, 13.296], [6.298, 5.118, 14.998], [1.689, 9.894, 7.422], [1.978, 3.761, 7.689], [9.569, 5.873, 11.32], [7.03, 6.216, 11.398], [3.549, 8.567, 6.142], [7.71, 10.076, 8.079], [2.633, 8.002, 15.796], [10.22, 4.722, 10.384], [2.926, 2.761, 8.558], [8.186, 3.61, 5.393], [1.425, 3.113, 6.303], [4.034, -0.103, 12.808], [6.964, 2.03, 15.881], [9.093, 3.68, 9.71], [5.0, 0.908, 12.022], [7.888, 1.556, 14.655], [4.413, 2.393, 12.212], [2.338, 8.263, 11.019], [9.304, 6.249, 5.65], [7.235, 2.443, 6.068], [7.643, 9.903, 6.468], [7.726, 0.898, 5.777], [2.69, 6.685, 14.801], [0.572, 3.697, 11.269], [0.268, 4.088, 5.733], [0.856, 7.983, 5.834], [8.588, 4.932, 23.153], [9.389, 0.128, 12.986], [2.044, 3.179, 22.777], [5.057, 10.038, 17.734], [8.586, 1.433, 23.149], [0.573, 10.18, 21.392], [9.959, 8.43, 21.678], [3.77, 1.365, 19.367], [7.477, 8.692, 18.565], [0.571, 3.182, 21.39], [0.767, 6.645, 18.594], [9.419, 1.467, 19.54], [5.129, 2.921, 18.042], [3.296, 10.187, 21.194], [2.474, 0.207, 17.408], [2.045, 10.18, 22.779], [2.045, 6.679, 22.773], [7.296, 6.68, 22.781], [7.454, 1.456, 17.355], [9.541, 3.356, 18.854], [4.711, 8.432, 21.676], [3.08, 3.485, 18.964], [3.339, 8.432, 23.145], [8.207, 6.747, 19.119], [5.967, 8.284, 17.194], [9.855, 7.951, 19.484], [7.292, 3.18, 22.778], [1.145, 8.113, 16.486], [4.306, 1.344, 17.16], [9.688, 8.515, 16.246], [0.896, 1.431, 23.205], [6.238, 6.178, 16.221], [3.339, 4.93, 23.144], [9.959, 1.43, 21.678], [8.265, 0.101, 18.639], [6.148, 8.434, 23.206], [5.821, 3.179, 21.388], [6.076, 6.688, 18.564], [9.994, 5.231, 19.538], [2.176, 5.356, 19.311], [3.267, 9.85, 19.059], [3.297, 6.682, 21.19], [9.303, 6.752, 17.229], [5.823, 6.682, 21.391], [4.706, 1.43, 21.678], [0.898, 4.933, 23.203], [9.67, 3.196, 16.865], [8.547, 10.181, 21.194], [7.294, 10.18, 22.778], [9.957, 4.931, 21.678], [8.589, 8.43, 23.151], [3.794, 6.641, 19.037], [0.898, 8.428, 23.204], [5.967, 4.709, 17.841], [8.775, 6.62, 12.976], [10.134, 2.458, 13.356], [9.499, 7.919, 14.384], [2.833, 2.771, 16.888], [4.711, 4.842, 19.654], [8.545, 6.68, 21.195], [0.573, 6.68, 21.384], [6.147, 4.93, 23.202], [9.689, 10.097, 17.522], [1.066, 2.861, 18.728], [4.71, 4.93, 21.674], [6.145, 1.43, 23.204], [3.292, 3.176, 21.191], [3.338, 1.432, 23.154], [2.169, 8.034, 19.021], [8.543, 3.184, 21.194], [3.942, 5.188, 17.456], [5.825, 10.181, 21.385], [0.811, 3.943, 13.121], [4.809, 4.884, 14.401], [5.743, 8.698, 10.087], [3.73, 6.226, 13.014], [4.62, 8.443, 19.613], [7.386, 8.987, 15.875], [2.894, 4.705, 15.78], [7.514, 5.53, 14.045], [1.18, 5.498, 16.923], [7.739, 8.418, 12.52], [0.948, 1.641, 16.911], [3.062, 6.86, 11.159], [7.804, 4.671, 18.625], [2.868, 9.348, 14.89], [8.213, 1.904, 12.394], [5.475, 1.465, 15.572], [6.24, 7.87, 11.654], [5.13, 7.744, 12.976], [1.479, 3.586, 14.767], [7.643, 9.928, 14.032], [10.068, 4.932, 15.857]]}, "run_times": ["melt and quench of 2 cells with the learned potential PET-MAD, 64 runs (165 atoms): 2,012 to 5,506 s each on 4 vCPUs (AMD EPYC, Intel Xeon).", "r²SCAN relaxation, 127 runs (165 atoms): 102 to 1,129 s each on 16 vCPUs (AMD EPYC, Intel Xeon).", "HSE06 single point, 4 runs (165 atoms): 474 to 1,427 s each on 16 vCPUs (AMD EPYC, Intel Xeon)."]}